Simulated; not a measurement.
{"material": "amorphous SiO₂/largely crystalline HfO₂ with an oxide layer of 50% Al and 50% Ta, at 10.9×10¹⁴ cations/cm²", "family": "thinner and thicker dipole layers between amorphous silica and largely crystalline hafnia", "design": {"dopant": "Ta", "codopant": "Al", "share": 50, "cations": 12}, "added_cations_1e14_per_cm2": {"Al": 5.44, "Ta": 5.44}, "method": "Learned potentials made this structure. NEP89 quenched the two films, and PET-MAD relaxed them, and then, with every mass set to 25 u, melted the middle of the stack at 5000 K, held it at 3200 K for 4.5 ps, cooled it to 1400 K in 9 ps and then to 100 K, and relaxed it. r²SCAN at 500 eV (PAW, Γ point, dipole correction) then relaxed it for up to 12 steps, towards 0.12 eV/Å. Atoms tagged 0 stayed where the potentials put them, and those tagged 2 moved as one body. The undoped stacks' and crystalline oxides' values were calculated beforehand in the DFT code, with the same PAW files. A threshold shift is the vacuum step of a blank, which is the same stack with a layer of HfO₂, less this stack's. The blank's layer has as many cations as this one. What HSE06 adds to the blank is taken from a blank with eight. No cell was tested for whether bonds still join the silica to the hafnia.", "check_against_measurements": "At this dose the method failed its check. With La, Al and Y, mean shifts from the blank were 0.37 V off, where predicting no shift gives 0.29, though the three came out in the measured order. From the stack with no layer, which wasn't the check's zero, they were 0.20 V off. The measured values were interpolated or scaled from other doses, and the other elements and quantities are unchecked at this one. Measured with Al alone, in other stacks: +40 mV for each 10¹⁴/cm² (Suarez-Segovia et al., IEEE Electron Device Letters), and +0.12 V for 0.56 nm of its oxide (Zheng et al., IEEE Transactions on Electron Devices, 2022). Measured with Ta alone, in other stacks: about +0.1 V from a cap of unknown dose (Sato et al., VLSI Symposium 2008).", "limits": "There is no silicon channel, gate metal or fixed charge, and the layer was put at the interface by hand. The potentials have no explicit long-range electrostatics. PET-MAD's energies favour large dipoles more than r²SCAN's do, so it probably exaggerates differences between layers. The slab's free faces can set its gap. The melt's height is fixed by an assumed volume for each oxide, which the added thickness mostly repeats.", "note": "This is one small glass. Its step scatters from glass to glass by 0.6 to 1.2 V, depending on the layer, so only the mean of many is a prediction. A state's shares are as the DFT code divides it among the atoms, and another division would give other shares.", "zero_of_the_shifts": "The blank only adds HfO₂ to HfO₂, which should shift nothing, yet its vacuum step lies 0.41 ± 0.05 V from that of the stack with no layer, for an unknown cause. So the zero of these shifts is unsure by about that much, and those from the blank were mostly more negative than the measured ones.", "threshold_shift_of_all_cells_V": {"mean": 0.024, "standard_error": 0.073, "cells": 128, "mean_from_the_stack_with_no_layer": 0.434}, "r2SCAN": {"vacuum_step_hafnia_less_silica_eV": -2.083, "slab_gap_eV": 3.449, "highest_filled_state_shares": {"O": 0.95, "Si": 0.0, "Hf": 0.01, "Al": 0.02, "Ta": 0.01}, "lowest_empty_state_shares": {"O": 0.33, "Si": 0.01, "Hf": 0.03, "Al": 0.01, "Ta": 0.62}, "threshold_shift_V": 0.058, "largest_force_left_eV_per_angstrom": 0.064, "dopants": {"Al": {"effective_coordination_number": 4.07, "oxygen_bond_angstrom": 1.778, "share_of_its_oxygens_on_Si": 0.14, "share_of_its_oxygens_on_Hf": 0.55}, "Ta": {"effective_coordination_number": 4.74, "oxygen_bond_angstrom": 1.92, "share_of_its_oxygens_on_Si": 0.27, "share_of_its_oxygens_on_Hf": 0.42}}, "Si_O_Si_bridges": 43, "oxygens_on_one_Si": 10, "O_O_bonds": 0}, "structure_from_the_learned_potentials": {"cell_angstrom": [10.5, 10.5, 30.0], "elements": "O Si Si Si O O O Si O O O O O O O Si O O Si Si O O Si O O Si O O Si O Si O Si O Si O O O Si O O O O O Si Si O O O Si O O O O Si O O Si O O O O O Si O Si O Si Si Si O O O O O Hf O Hf O O Hf Hf Hf Hf Hf O O O Hf O O O O Hf O Hf O O O O O O O O O O O O O Hf O Hf Hf O Hf Hf O O O O Hf Hf O O O Hf O O Hf O Hf Hf Hf O O O Hf O O O O Hf O O Al Al O Al Al O O O O O O Ta O Ta O Ta Al Ta O O O Ta O O O O O O O O Al O O O O Ta", "tags": "111010100110101011000100100011101000011111101111011010101000010100111010111121111111212121222221221212221222122122211111211122211122221122122121111111111111111111111111111111111111", "positions_angstrom": [[1.91, 10.199, 12.179], [6.364, 9.142, 10.322], [2.22, 6.263, 13.571], [6.634, 8.382, 7.258], [6.069, 1.855, 12.707], [3.826, 2.789, 8.573], [7.609, 8.709, 11.263], [9.465, 2.589, 8.026], [0.504, 2.255, 7.562], [8.161, 6.632, 12.871], [1.236, 8.524, 9.767], [0.215, 10.23, 7.52], [5.062, 8.279, 10.895], [9.564, 5.928, 5.838], [6.066, 0.201, 10.586], [0.152, 10.073, 5.884], [10.192, 4.304, 11.211], [6.433, 2.79, 10.286], [8.408, 1.641, 5.589], [4.251, 2.934, 7.033], [5.741, 6.997, 7.26], [10.119, 0.346, 14.172], [5.97, 5.375, 7.181], [7.142, 5.053, 6.117], [6.876, 5.329, 11.084], [5.689, 0.572, 5.851], [8.088, 7.968, 6.715], [10.138, 7.206, 8.149], [9.717, 2.756, 11.212], [1.867, 5.118, 12.488], [6.066, 4.359, 10.107], [8.391, 1.663, 7.224], [3.553, 3.17, 10.104], [6.766, 9.087, 8.7], [2.854, 0.858, 5.897], [1.548, 0.157, 5.225], [4.211, 0.313, 5.181], [1.33, 0.85, 9.701], [0.309, 7.24, 9.614], [6.856, 4.337, 13.497], [4.475, 4.483, 10.438], [9.786, 8.662, 12.882], [2.039, 3.545, 10.405], [4.683, 4.481, 6.734], [8.784, 7.809, 11.937], [4.589, 7.867, 12.444], [5.53, 6.634, 12.948], [9.363, 2.36, 9.655], [3.076, 2.492, 5.972], [7.285, 2.766, 13.294], [1.255, 5.965, 9.942], [6.43, 4.784, 8.617], [9.621, 7.215, 10.707], [9.149, 4.119, 7.629], [6.836, 5.73, 12.655], [2.651, 0.53, 7.507], [3.048, 7.356, 12.68], [9.586, 7.378, 6.616], [9.504, 0.503, 5.19], [8.792, 3.213, 5.19], [6.974, 1.133, 5.0], [4.072, 1.896, 10.963], [6.045, 9.573, 6.345], [5.664, 1.636, 11.151], [5.433, 1.809, 6.888], [8.686, 4.574, 6.136], [0.36, 1.9, 11.983], [9.644, 9.331, 14.373], [1.223, 4.786, 11.04], [1.196, 0.878, 8.141], [8.195, 8.931, 14.901], [10.424, 8.464, 5.718], [6.626, 2.795, 19.414], [1.338, 2.741, 21.219], [1.469, 5.274, 21.058], [8.671, 6.763, 19.514], [10.191, 1.348, 23.184], [3.099, 3.96, 20.71], [4.885, 7.817, 21.391], [10.335, 5.33, 19.075], [5.104, 1.392, 19.809], [1.226, 1.427, 19.355], [10.477, 9.201, 20.892], [6.465, 9.08, 20.868], [6.691, 5.128, 24.573], [8.431, 2.79, 21.306], [4.942, 9.08, 24.938], [2.557, 5.077, 18.796], [4.942, 7.712, 23.467], [6.762, 7.5, 19.628], [3.187, 3.877, 22.987], [6.691, 6.595, 23.178], [10.194, 3.877, 22.99], [10.19, 5.126, 24.576], [3.189, 1.348, 23.182], [8.378, 1.616, 19.464], [4.938, 3.83, 24.938], [1.444, 9.076, 24.939], [10.026, 2.895, 19.261], [10.19, 6.596, 23.183], [4.756, 10.494, 21.194], [1.443, 3.829, 24.95], [1.44, 1.019, 25.0], [8.441, 1.022, 24.998], [3.229, 2.237, 19.524], [8.437, 6.274, 24.997], [6.698, 3.875, 22.99], [4.942, 1.02, 24.992], [4.978, 2.845, 21.349], [4.941, 2.461, 23.466], [6.698, 9.124, 22.984], [2.029, 9.503, 16.564], [1.44, 7.711, 23.464], [1.44, 6.273, 24.997], [8.442, 7.713, 23.465], [10.218, 4.143, 20.912], [9.063, 7.014, 17.056], [3.364, 1.361, 13.581], [7.038, 0.291, 20.09], [1.503, 7.988, 21.466], [10.191, 10.373, 24.57], [3.23, 9.083, 20.854], [1.747, 10.43, 20.753], [8.474, 5.39, 21.002], [3.193, 6.597, 23.182], [6.693, 10.376, 24.569], [10.193, 9.125, 22.983], [8.531, 8.277, 21.175], [6.693, 4.178, 20.847], [4.764, 9.074, 19.151], [1.44, 2.464, 23.473], [8.443, 2.465, 23.471], [3.19, 10.372, 24.569], [8.446, 3.831, 24.948], [6.705, 8.757, 17.254], [0.0, 7.73, 19.494], [3.19, 5.125, 24.574], [6.694, 1.347, 23.179], [3.094, 0.865, 16.292], [4.943, 6.273, 25.0], [8.444, 9.079, 24.94], [4.821, 6.865, 19.263], [3.19, 9.124, 22.982], [2.902, 7.473, 19.539], [0.006, 3.956, 17.766], [7.623, 7.886, 16.147], [4.898, 5.185, 20.442], [5.241, 9.591, 17.48], [1.56, 9.938, 10.592], [8.448, 2.648, 12.199], [5.744, 0.403, 15.359], [8.191, 1.265, 17.477], [4.695, 6.091, 17.427], [3.409, 3.666, 16.461], [5.472, 0.861, 17.842], [0.253, 6.825, 16.092], [6.126, 3.413, 16.642], [7.288, 4.865, 16.912], [3.052, 5.884, 14.922], [1.269, 1.036, 13.422], [2.241, 2.372, 16.19], [6.739, 1.63, 16.374], [7.018, 6.261, 15.732], [7.262, 5.292, 18.731], [1.786, 7.38, 17.016], [4.009, 10.49, 14.576], [8.958, 4.101, 16.844], [1.322, 2.413, 14.721], [2.114, 9.88, 14.587], [1.155, 2.582, 17.569], [7.637, 2.201, 14.768], [0.738, 6.629, 14.262], [0.114, 8.775, 15.644], [0.905, 5.071, 16.61], [1.416, 6.417, 19.636], [9.878, 0.401, 19.982], [3.98, 9.057, 16.362], [4.739, 9.193, 13.359], [1.377, 10.365, 18.166], [3.046, 5.386, 16.812]]}, "structure_after_r2SCAN": {"cell_angstrom": [10.5, 10.5, 30.0], "elements": "O Si Si Si O O O Si O O O O O O O Si O O Si Si O O Si O O Si O O Si O Si O Si O Si O O O Si O O O O O Si Si O O O Si O O O O Si O O Si O O O O O Si O Si O Si Si Si O O O O O Hf O Hf O O Hf Hf Hf Hf Hf O O O Hf O O O O Hf O Hf O O O O O O O O O O O O O Hf O Hf Hf O Hf Hf O O O O Hf Hf O O O Hf O O Hf O Hf Hf Hf O O O Hf O O O O Hf O O Al Al O Al Al O O O O O O Ta O Ta O Ta Al Ta O O O Ta O O O O O O O O Al O O O O Ta", "tags": "111010100110101011000100100011101000011111101111011010101000010100111010111121111111212121222221221212221222122122211111211122211122221122122121111111111111111111111111111111111111", "positions_angstrom": [[2.017, 10.232, 12.134], [6.447, 9.167, 10.315], [2.28, 6.358, 13.501], [6.634, 8.382, 7.258], [6.134, 1.937, 12.702], [3.826, 2.789, 8.573], [7.723, 8.703, 11.194], [9.465, 2.589, 8.026], [0.504, 2.255, 7.562], [8.262, 6.679, 12.851], [1.355, 8.51, 9.718], [0.215, 10.23, 7.52], [5.147, 8.32, 10.896], [9.564, 5.928, 5.838], [6.192, 0.222, 10.637], [0.152, 10.073, 5.884], [10.257, 4.337, 11.162], [6.515, 2.813, 10.275], [8.408, 1.641, 5.589], [4.251, 2.934, 7.033], [5.741, 6.997, 7.26], [10.238, 0.453, 14.112], [5.97, 5.375, 7.181], [7.142, 5.053, 6.117], [6.95, 5.359, 11.071], [5.689, 0.572, 5.851], [8.088, 7.968, 6.715], [10.138, 7.206, 8.149], [9.785, 2.791, 11.176], [1.905, 5.209, 12.437], [6.122, 4.377, 10.116], [8.391, 1.663, 7.224], [3.616, 3.171, 10.107], [6.766, 9.087, 8.7], [2.854, 0.858, 5.897], [1.548, 0.157, 5.225], [4.211, 0.313, 5.181], [1.332, 0.835, 9.701], [0.404, 7.238, 9.566], [6.975, 4.4, 13.498], [4.537, 4.477, 10.467], [9.851, 8.753, 12.843], [2.11, 3.54, 10.441], [4.683, 4.481, 6.734], [8.895, 7.841, 11.904], [4.687, 7.91, 12.433], [5.618, 6.672, 12.935], [9.385, 2.361, 9.65], [3.076, 2.492, 5.972], [7.375, 2.826, 13.261], [1.339, 5.941, 9.842], [6.43, 4.784, 8.617], [9.79, 7.219, 10.738], [9.149, 4.119, 7.629], [6.932, 5.782, 12.636], [2.651, 0.53, 7.507], [3.134, 7.431, 12.619], [9.586, 7.378, 6.616], [9.504, 0.503, 5.19], [8.792, 3.213, 5.19], [6.974, 1.133, 5.0], [4.158, 1.887, 10.933], [6.045, 9.573, 6.345], [5.75, 1.665, 11.144], [5.433, 1.809, 6.888], [8.686, 4.574, 6.136], [0.443, 1.947, 11.935], [9.733, 9.455, 14.315], [1.289, 4.812, 10.99], [1.196, 0.878, 8.141], [8.278, 9.113, 14.862], [10.424, 8.464, 5.718], [6.73, 3.039, 19.333], [1.429, 2.994, 21.129], [1.562, 5.532, 20.95], [8.762, 6.997, 19.395], [10.291, 1.625, 23.091], [3.195, 4.208, 20.603], [4.978, 8.059, 21.302], [10.448, 5.546, 18.945], [5.198, 1.641, 19.744], [1.319, 1.641, 19.27], [10.577, 9.434, 20.796], [6.564, 9.311, 20.774], [6.791, 5.404, 24.479], [8.53, 3.046, 21.22], [5.042, 9.356, 24.844], [2.648, 5.252, 18.707], [5.043, 7.988, 23.373], [6.858, 7.702, 19.566], [3.287, 4.153, 22.893], [6.791, 6.872, 23.085], [10.294, 4.153, 22.896], [10.291, 5.402, 24.482], [3.289, 1.624, 23.088], [8.474, 1.852, 19.418], [5.038, 4.106, 24.844], [1.544, 9.352, 24.845], [10.121, 3.127, 19.165], [10.29, 6.872, 23.089], [4.848, 10.727, 21.096], [1.543, 4.106, 24.856], [1.54, 1.295, 24.906], [8.541, 1.299, 24.905], [3.322, 2.47, 19.447], [8.537, 6.55, 24.903], [6.798, 4.151, 22.896], [5.042, 1.297, 24.898], [5.084, 3.101, 21.262], [5.042, 2.738, 23.372], [6.798, 9.401, 22.89], [2.106, 9.636, 16.531], [1.54, 7.987, 23.37], [1.54, 6.549, 24.903], [8.542, 7.989, 23.371], [10.326, 4.393, 20.81], [9.134, 7.204, 17.008], [3.503, 1.405, 13.499], [7.131, 0.533, 20.024], [1.609, 8.245, 21.379], [10.291, 10.649, 24.476], [3.327, 9.31, 20.755], [1.857, 10.666, 20.657], [8.591, 5.639, 20.891], [3.293, 6.873, 23.089], [6.793, 10.652, 24.475], [10.293, 9.402, 22.889], [8.631, 8.537, 21.077], [6.794, 4.436, 20.744], [4.866, 9.284, 19.065], [1.54, 2.74, 23.38], [8.543, 2.742, 23.378], [3.29, 10.649, 24.475], [8.546, 4.107, 24.854], [6.79, 8.933, 17.21], [0.102, 7.943, 19.414], [3.29, 5.401, 24.48], [6.795, 1.623, 23.085], [3.191, 0.978, 16.24], [5.043, 6.549, 24.906], [8.544, 9.356, 24.846], [4.925, 7.096, 19.152], [3.29, 9.401, 22.888], [2.998, 7.681, 19.437], [0.1, 4.132, 17.658], [7.698, 8.061, 16.095], [4.993, 5.428, 20.341], [5.333, 9.805, 17.385], [1.63, 9.923, 10.563], [8.531, 2.682, 12.175], [5.825, 0.474, 15.388], [8.302, 1.454, 17.444], [4.803, 6.222, 17.349], [3.525, 3.784, 16.392], [5.568, 1.065, 17.801], [0.325, 6.954, 16.026], [6.249, 3.554, 16.546], [7.372, 5.041, 16.816], [3.128, 5.997, 14.848], [1.397, 1.11, 13.349], [2.352, 2.491, 16.11], [6.853, 1.762, 16.332], [7.106, 6.444, 15.646], [7.369, 5.493, 18.629], [1.842, 7.505, 16.981], [4.119, 10.559, 14.539], [9.058, 4.309, 16.73], [1.477, 2.511, 14.619], [2.219, 9.98, 14.552], [1.241, 2.746, 17.461], [7.753, 2.249, 14.722], [0.82, 6.769, 14.198], [0.203, 8.893, 15.588], [1.032, 5.208, 16.506], [1.511, 6.63, 19.487], [9.983, 0.654, 19.937], [4.051, 9.165, 16.342], [4.849, 9.217, 13.374], [1.448, 10.548, 18.106], [3.157, 5.504, 16.727]]}, "run_times": ["melt and quench of 2 cells with the learned potential PET-MAD, 64 runs (180 atoms): 3,320 to 6,117 s each on 4 vCPUs (AMD EPYC, Intel Xeon).", "r²SCAN relaxation, 128 runs (180 atoms): 128 to 906 s each on 16 vCPUs (AMD EPYC, Intel Xeon).", "HSE06 single point, 4 runs (180 atoms): 454 to 671 s each on 16 vCPUs (AMD EPYC)."]}